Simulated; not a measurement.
{"material": "amorphous Si₉₁Mg₉ oxynitride with 82% N", "nominal_atomic_percent": {"Mg": 3.82, "N": 47.17, "O": 10.36, "Si": 38.65}, "how_its_cells_were_made": "The learned potential PET-MAD-S 1.6 cooled 6 melts of about 100 atoms (starting temperature 3600 to 4200 K) at 80 to 93 K/ps, with its pressure corrected to DFT's, to 45% of their starting temperature, and then to 300 K in a few ps. VASP, in r²SCAN+rVV10 without spin, then relaxed each glass's atoms and volume at 0 K. Springs kept the hot anions from pairing. So fast a quench leaves more disorder than a real glass has, and the composition may really crystallise or unmix.", "cell": "Number 5 of 6. One cell's values scatter about the glass's.", "atoms_in_the_cell": {"Mg": 4, "N": 48, "O": 10, "Si": 39}, "structure": {"method": "A learned potential's quench, last relaxed in r²SCAN+rVV10 by our DFT code.", "cubic_cell_side_angstrom": 10.358, "positions_angstrom": {"Mg": [[0.4, 3.18, 6.5], [2.02, 2.99, 10.02], [1.88, 7.98, 7.78], [0.03, 3.24, 3.61]], "N": [[6.49, 1.77, 6.0], [3.83, 1.04, 4.83], [4.85, 6.14, 9.56], [3.38, 8.53, 4.88], [3.63, 7.04, 1.63], [4.42, 3.69, 5.51], [6.0, 9.55, 5.17], [2.64, 9.87, 3.12], [5.14, 10.03, 2.41], [7.48, 8.81, 2.9], [1.05, 0.21, 5.01], [6.89, 3.31, 1.25], [9.08, 8.19, 7.84], [0.67, 7.82, 5.75], [7.25, 10.3, 8.03], [3.28, 4.53, 3.07], [7.61, 4.73, 9.44], [9.91, 0.86, 7.47], [5.36, 6.41, 5.25], [2.53, 2.06, 1.55], [1.36, 7.88, 3.0], [5.21, 8.54, 10.14], [7.21, 1.47, 3.41], [6.91, 3.84, 4.23], [1.08, 5.54, 1.6], [8.84, 9.64, 5.36], [9.32, 2.18, 5.15], [2.49, 4.58, 8.63], [2.93, 9.69, 0.72], [3.62, 4.32, 0.67], [6.72, 5.04, 6.74], [0.78, 6.9, 9.17], [1.99, 9.92, 8.02], [4.69, 0.93, 7.36], [5.48, 1.11, 10.27], [0.31, 5.17, 6.91], [2.59, 5.86, 5.36], [8.62, 1.84, 9.94], [7.98, 7.34, 5.45], [8.26, 8.07, 10.21], [0.03, 4.18, 9.56], [5.21, 3.5, 8.67], [6.61, 6.43, 1.37], [10.17, 2.95, 1.63], [6.41, 7.7, 7.79], [3.75, 7.48, 7.39], [8.05, 2.9, 7.8], [1.7, 3.1, 4.72]], "O": [[9.3, 7.23, 2.26], [3.22, 1.73, 9.1], [0.75, 1.47, 9.74], [0.42, 0.38, 1.68], [0.0, 9.47, 9.72], [2.23, 1.9, 6.77], [0.13, 5.62, 4.13], [7.53, 0.39, 1.2], [4.91, 2.54, 2.7], [8.85, 5.13, 1.28]], "Si": [[2.95, 4.3, 4.72], [0.97, 5.33, 8.5], [2.11, 0.49, 1.77], [0.31, 6.59, 2.77], [3.61, 3.19, 2.01], [7.65, 2.31, 4.85], [4.89, 7.55, 8.58], [7.49, 8.78, 4.63], [8.39, 1.25, 8.19], [7.03, 1.74, 0.45], [7.91, 7.69, 1.57], [0.89, 6.08, 5.61], [10.28, 4.47, 0.93], [3.82, 7.09, 5.73], [9.85, 0.6, 5.65], [6.45, 2.92, 2.85], [0.61, 0.18, 8.68], [3.98, 4.7, 9.35], [4.24, 9.85, 4.04], [10.11, 1.55, 0.75], [7.6, 8.59, 8.62], [6.21, 0.16, 6.62], [2.67, 8.45, 2.0], [5.1, 7.01, 0.66], [4.81, 2.06, 5.79], [4.67, 9.95, 0.69], [1.7, 8.93, 4.44], [2.84, 5.5, 1.75], [6.75, 4.08, 8.1], [6.82, 10.35, 2.62], [8.84, 3.56, 9.2], [9.35, 8.16, 6.17], [7.33, 4.95, 0.75], [6.69, 6.73, 6.39], [2.19, 1.51, 5.11], [5.81, 4.71, 5.31], [9.85, 7.94, 9.36], [4.84, 1.88, 8.93], [2.97, 0.81, 7.73]]}}, "density": {"method": "The volume that VASP's r²SCAN+rVV10 gave after the learned potential's quench.", "known_error": "It was 4% from the measured density (root mean square) in 45 oxide glasses and dense films.", "g_per_cm3": 3.03}, "thermal_conductivity": {"method": "Calculated by the harmonic theory of Allen and Feldman, in r²SCAN+rVV10 without spin, by our plane-wave PAW DFT code. That relaxed the cell's atoms again at its volume, to 0.003 eV/Å, and found its force constants by perturbation theory, at 500 eV and Γ. They were interpolated to 4×4×4 wavevectors, with the long-ranged forces of the Born charges. A mode's diffusivity sums its couplings to the others by the heat flux, and we gave that sum's delta function a Gaussian's standard deviation of 1.8 meV, which is four spacings of the lower half of the modes. The modes have Bose–Einstein statistics, and the structure is frozen at every temperature. Anharmonicity, the long free paths of sound waves, any electrons' heat and a film's interfaces are left out.", "known_error": "It usually reads low, and it failed its check on films. For about 55 bulk oxide glasses at room temperature, it gave a median 0.8 of the measured value, and 0.65 to 1.1 for eight in ten. About a quarter of those were measured as diffusivities, which we multiplied by our own heat capacities. For 19 oxide and nitride films the median was 0.8 too, but that range was 0.5 to 1.6, and it predicted the changes between one laboratory's films no better than assuming none. In–Zn and In–Ga–Zn oxides read 0.45 to 0.75, and no oxide of Hf or Zr could be checked. Other temperatures are nearly unchecked, and the cold values can be much lower still, as Si₃N₄'s was at 100 K.", "cautions": ["Some of these results are doubtful; see the notes after them."], "at_300_k_w_per_m_k": 1.39, "along_x_y_and_z_at_300_k_w_per_m_k": [1.39, 1.48, 1.31], "by_temperature_w_per_m_k": {"100 K": 0.505, "150 K": 0.823, "200 K": 1.07, "250 K": 1.25, "300 K": 1.39, "400 K": 1.57, "500 K": 1.69, "600 K": 1.76}, "notes_on_the_results": {"cautions": ["In this cell, halving or doubling the Gaussian changes the value at 100 K by 17%."]}}, "dielectric_response": {"method": "Perturbation theory in r²SCAN+rVV10 by our DFT code, on a shifted 2×2×2 mesh, with the ions' part from the harmonic modes at Γ. One soft mode can dominate that part in a cell.", "known_error": "These weren't themselves checked against measurements. In 356 oxide cells both constants were a median 2% above those of a method in VASP, whose static constant erred by about 25% against measured oxides. That one was 1.6 to 1.8 times too high for five of nine films with much La or Zr, and only 0.4 to 0.6 of the four highest measured constants, those of Nb₂O₅, SrTa₂O₆, LaLuO₃ and a bismuth borate.", "electronic_dielectric_constant": 3.91, "static_dielectric_constant": 8.42, "mean_born_charges_e": {"Mg": 2.14, "N": -2.39, "O": -2.0, "Si": 3.24}}, "run_times": ["r²SCAN+rVV10 relaxation, perturbation theory with a field and Allen–Feldman sums in our DFT code (101 atoms): 327 s on 16 vCPUs (AMD EPYC)."]}